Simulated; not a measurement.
{"formula": "IrAuSb4", "space_group": "P2_1/c", "property": "optical response and colour of a metal", "method": {"name": "r²SCAN", "program": "dft", "known_error": "In our tests on 21 metals, its reflectance near 633 nm missed the measured one by 4 percentage points in the median, but by 19 to 28 in copper, TiN and AuAl₂, and in an earlier test by 38 in VN."}, "notes": ["The spectrum is that of independent particles, without local fields or spin–orbit coupling. The free electrons' damping isn't calculated, but taken as 0.1 eV. The transitions between bands are smeared by 0.1 eV, and their lifetimes, which would smooth peaks and dips, are left out.", "A reflectance is a flat surface's at normal incidence, and the colour is that of its mirror reflection in daylight. They and ε are means over polarisations. The film is free-standing and has that mean ε, and the sunlight is AM1.5G. The sphere is far smaller than the wavelength, and a value for a range is a mean over photon energy.", "The lowest plasmon is taken as the first energy at which ε₁ rises through zero with an ε₂ under 2, or under 5 if that zero is sharp. The strongest peak of energy loss can lie far higher. Over 8 eV ε₁ often grazes zero, so the plasmon can be many eV wide, and another zero could have counted. Its energy hasn't been tested against measurement."], "values": {"unscreened_plasma_energy_of_free_electrons_eV": 2.04, "least_unscreened_plasma_energy_over_polarisations_eV": 1.8, "polarisation_of_plasmon_and_onset": "in the direction in which the crystal conducts best", "lowest_plasmon_eV": 16.76, "interband_onset_eV": null, "reflectance_percent": {"450 nm": 54, "550 nm": 58, "633 nm": 59, "650 nm": 59}, "permittivity_at_633_nm": {"ε1": 8.1, "ε2": 35}, "interband_ε2": {"0.5 eV": 20, "0.75 eV": 25, "1 eV": 21, "1.25 eV": 28, "1.5 eV": 31, "2 eV": 34, "3 eV": 20, "5 eV": 9.3}, "colour_CIELAB": {"L*": 81, "a*": -1, "b*": 4, "C*": 4}, "sunlight_absorbed_by_an_opaque_piece_percent": 44, "daylight_through_a_10_nm_film_percent": 15, "width_of_hyperbolic_range_eV": 0.0, "absorption_of_a_small_sphere_in_water_um2_per_um3": {"400 to 700 nm": 10, "700 to 1350 nm": 2.5}, "mean_interband_ε2_from_800_to_2500_nm": 25}, "structure": {"cell": {"a": 6.564, "b": 6.55, "c": 6.555, "beta": 90.52}, "sites": [["Ir", "2a", 0, 0, 0], ["Au", "2d", 0.5, 0, 0.5], ["Sb", "4e", 0.1111, 0.1297, 0.6318], ["Sb", "4e", 0.3645, 0.6195, 0.6156]], "relaxed_in": "r²SCAN", "starting_structure": "a calculated one from the Alexandria database"}, "ground_state": {"method": "r²SCAN", "program": "dft", "energy_above_hull_meV_per_atom": 27, "magnetic_order": "none"}, "notes_on_the_results": {"notes": ["The free electrons' plasma energy is 2.04 eV (2.2 along b, 2.1 at 17° from c and 1.8 at 17° from a). The plasmon is given for light polarised in the direction in which the crystal conducts best. That polarisation's ε₁ first rises through zero at 0.31 eV, but with an ε₂ of 24 that is too damped to count as a plasmon. The lowest zero that is sharp, or has little loss, is the plasmon at 16.76 eV.", "Up to 8 eV, the mean ε₂ of the transitions between bands has local peaks of 27 at 0.7 eV and 36 at 1.8 eV. For light polarised in the direction in which the crystal conducts best, the ε₂ of the transitions between bands is already over 1 at 0.3 eV, the lowest energy that is looked at, so no onset is given. A clear window, in which it stays under 1 just above the plasmon, is looked for only where the plasmon lies under 5 eV.", "At 633 nm, depending on the polarisation, the reflectance runs from 57 to 62%, a contrast of 6 points by the unrounded values.", "The absorption of a small sphere of it in water has no strong, clear peak between 0.5 and 5 eV, but rises to 55 μm² per μm³ by 5 eV. The sphere's plasmon needs ε₁ near −3.5 and a small ε₂.", "From 2.20 eV to 3.31 eV, ε₁ is negative for one polarisation and positive for another. But to count as hyperbolic it has to be larger in size than ε₂ in both, and no such range is 0.05 eV wide. Within that stretch it comes nearest at 2.90 eV, where ε is −3.1 + 20i at 13° from a and 2.8 + 18i at 12° from c."]}, "run_times": {"this_property": ["r²SCAN single point with independent-particle optics (12 atoms, 224 k-points, 187 bands, k·p interpolation between the k-points): 84 s on 16 vCPUs (AMD EPYC)."]}}